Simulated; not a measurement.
{"formula": "Na2TiOS2", "space_group": "P2_1/c", "property": "spin–orbit splittings at the band edges", "method": {"name": "r²SCAN with spin–orbit coupling", "program": "dft", "known_error": "In our tests on 11 semiconductors with no atom heavier than tellurium, r²SCAN's split-off energies were typically 5% under the measured ones (in Carrier and Wei, arXiv:cond-mat/0403409), while its gaps are usually too narrow, and its spin splittings have had only one test against measurement (Sakano et al., arXiv:1205.3005)."}, "notes": ["The bands, and so the gap, were made self-consistent with spin–orbit coupling, with no atom moved.", "The crystal has an inversion, which with time reversal keeps every level twofold, so no band's spins are split.", "Coordinates of k are in the reciprocal axes of the conventional cell.", "The remaining notes are on the crystal's structure and ground state.", "The gap in r²SCAN is typically 20 to 30% too narrow, by our tests."], "values": {"r²SCAN_gap_without_the_coupling_eV": 2.83, "r²SCAN_gap_with_the_coupling_eV": 2.83, "valence_top_at": "zone-boundary point k = (0.5, 0, 0)", "conduction_bottom_at": "near k = (0.13, 0, 0.04)", "valence_spin_splitting_meV": 0, "valence_spin_splitting_coefficient_α_eV_Å": 0, "conduction_spin_splitting_meV": 0, "conduction_spin_splitting_coefficient_α_eV_Å": 0}, "structure": {"cell": {"a": 6.862, "b": 13.588, "c": 5.739, "beta": 113.26}, "sites": [["Na", "4e", 0.1041, 0.1384, 0.0448], ["Na", "4e", 0.2866, 0.5573, 0.1483], ["Ti", "4e", 0.4776, 0.1835, 0.6592], ["O", "4e", 0.4819, 0.7074, 0.1366], ["S", "4e", 0.1372, 0.1434, 0.5574], ["S", "4e", 0.3088, 0.5583, 0.6486]], "relaxed_in": "r²SCAN", "starting_structure": "a calculated one from the Materials Project"}, "ground_state": {"method": "r²SCAN", "program": "dft", "energy_above_hull_meV_per_atom": 0, "magnetic_order": "none"}, "notes_on_the_results": {"notes": ["Without the coupling, neither edge is a threefold level that lies clear of the other bands, so no split-off energy is given."]}, "run_times": {"this_property": ["r²SCAN+SOC single point with band energies (24 atoms, 24 k-points, with a search for the band edges over many further k-points): 27 s on 16 vCPUs (AMD EPYC)."]}}